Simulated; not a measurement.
{"material": "AlN with Ca on 16.7% of the cation sites and Ti on 16.7% of the cation sites, as a (0001) film at -3% biaxial strain", "wanted": "its permittivity, stiffness and piezoelectric constants", "series": ["AlN with 8 X on cation sites and 8 Ti on cation sites, in a cell of 48 formula units, as a film at -3% strain: the element X changes", "AlN with n Ca on cation sites and n Ti on cation sites, in a cell of 48 formula units, as a film at -3% strain: the number n changes", "AlN with 8 Ca on cation sites and 8 Ti on cation sites, in a cell of 48 formula units, as a film: the strain changes", "AlN with 8 Ca on cation sites and 8 X on cation sites, in a cell of 48 formula units, as a film at -3% strain: the element X changes"], "method": "Plane-wave PAW DFT in our DFT code, at 0 K, in a neutral periodic cell of 48 formula units, Al32Ca8Ti8N48, with a smooth cutoff centred at 570 eV (510 in HSE06). Structures were searched with the learned potential PET-MAD, and relaxed on the forces of r²SCAN+rVV10. The cations are in one fixed quasi-random arrangement. The film is a bulk cell with no surfaces, whose plane is held at this strain from the same composition's stress-free wurtzite phase (positive is tensile). Its height is free. Values in r²SCAN, PBEsol and LDA are each relaxed again in that functional, on its own lattice. Gaps are between the last filled and the first empty level on four k-points that include Γ, after a search for lower electronic states, and HSE06's are on the r²SCAN+rVV10 structures. Optical permittivities and Born charges are by perturbation theory, on k-points that our DFT code refines. The ions' harmonic response, the stiffness and the Berry phases are by finite differences on the k-point (¼, ¼, ¼).", "definitions": "Permittivities are relative and at fixed strain, stiffnesses are at fixed field, and piezoelectric constants are the proper ones. All are those of one domain, with no part from moving walls, hopping defects or a change of phase. Axis 3 is c, from a cation to the anion that it bonds along c, and the tensors are averaged about it. d33f = e33/C33 and e31f = e31 − e33·C13/C33 are a clamped film's, kt² = e33²/(e33² + ε₀·ε33·C33), and the sound speed is the longitudinal one at open circuit. Stiffnesses are the slopes of the stress in the strained state, and C13 is that of σ3. The effective polar frequency is that at which one vibration with all the Born charges' strength would give the ions' part of the permittivity. The shifts are means along axis 3, for a field or a strain along it, and linearity is tested only there. Coordinations are Hoppe's effective ones.", "known_errors": ["Mean errors of r²SCAN+rVV10 against measurements at room temperature, with marks that were set beforehand: undoped wurtzites' stiffness, 5% on 15 values (mark 10%); undoped wurtzites' piezoelectric constants, 17% on 6 values (mark 20%); undoped wurtzites' static permittivity, 8% on 5 values (mark 15%); AlScN's stiffness, 5% on 14 values (mark 10%) and 8% on 6 changes with doping (mark 50%); AlScN's piezoelectric constants e, 10% on 11 values (mark 20%) and 22% on 2 changes with doping (mark 50%); AlScN's piezoelectric constants d, 13% on 7 values (mark 30%); d33 in wurtzite alloys other than AlScN, 57% on 4 values (mark 30%), which misses; their gain in d33, 37% on 6 changes with doping (mark 50%); AlN alloys' coupling, 36% on 7 values (mark 30%) and 65% on 2 changes with doping (mark 50%), which misses; AlN alloys' sound speed, 6% on 5 values (mark 7%) and 20% on 3 changes with doping (mark 50%); AlN alloys' static permittivity, 19% on 8 values (mark 20%); wurtzites' optical permittivity, 12% on 11 values (mark 10%) and 37% on 5 changes with doping (mark 50%), which misses.", "For AlN and its alloys alone, the sizes were off by these amounts: static permittivity −35 to +15% (9 values); constants e −13 to +24% (14 values); constants d −22 to +28% (9 values); coupling −4 to +94% (7 values); stiffness −16 to +14% (19 values); optical permittivity −6 to −3% (3 values).", "Most alloys' measured values are films' or resonators', and laboratories differ by up to about half, so that error may not all be the method's. Strained films, GaN's piezoelectric constants and hosts other than AlN, GaN and ZnO weren't checked against measurements.", "Against denser k-meshes, in three alloys, the semilocal permittivities, stiffnesses and e33 moved by 0.2% at most, and the shears' e by under 2%.", "In 8 polar cells VASP, along our DFT code's patterns of shifts, differed on average by 12.6% in the ions' part of ε33, 1.2% in e33 and 0.3% in C33.", "In 12 nitride alloys, the standard deviation between two or three quasi-random arrangements was 0 to 8% in e33, 1 to 12% in d33f and 0 to 5% in ε33."], "phases": {"wurtzite": {"static_permittivity_33": {"r²SCAN+rVV10": 11.92, "r²SCAN": 12.06, "PBEsol": 12.73, "LDA": 12.43}, "static_permittivity_11": {"r²SCAN+rVV10": 9.87, "r²SCAN": 9.88, "PBEsol": 10.58, "LDA": 10.42}, "optical_permittivity_33": {"r²SCAN+rVV10": 5.36, "r²SCAN": 5.33, "PBEsol": 5.9, "LDA": 5.86}, "optical_permittivity_11": {"r²SCAN+rVV10": 5.16, "r²SCAN": 5.13, "PBEsol": 5.66, "LDA": 5.63}, "e33_C_per_m2": {"r²SCAN+rVV10": 0.95, "r²SCAN": 0.86, "PBEsol": 1.02, "LDA": 1.12}, "e31_C_per_m2": {"r²SCAN+rVV10": -0.73, "r²SCAN": -0.73, "PBEsol": -0.74, "LDA": -0.75}, "e15_C_per_m2": {"r²SCAN+rVV10": -0.51, "r²SCAN": -0.49, "PBEsol": -0.52, "LDA": -0.55}, "d33f_pm_per_V": {"r²SCAN+rVV10": 3.11, "r²SCAN": 2.86, "PBEsol": 3.57, "LDA": 3.77}, "e31f_C_per_m2": {"r²SCAN+rVV10": -1.12, "r²SCAN": -1.08, "PBEsol": -1.17, "LDA": -1.24}, "thickness_coupling_kt2_percent": {"r²SCAN+rVV10": 2.7, "r²SCAN": 2.3, "PBEsol": 3.1, "LDA": 3.7}, "C33_GPa": {"r²SCAN+rVV10": 305, "r²SCAN": 303, "PBEsol": 284, "LDA": 297}, "C11_GPa": {"r²SCAN+rVV10": 313, "r²SCAN": 313, "PBEsol": 293, "LDA": 306}, "C12_GPa": {"r²SCAN+rVV10": 155, "r²SCAN": 153, "PBEsol": 149, "LDA": 157}, "C13_GPa": {"r²SCAN+rVV10": 124, "r²SCAN": 121, "PBEsol": 121, "LDA": 130}, "C44_GPa": {"r²SCAN+rVV10": 68, "r²SCAN": 69, "PBEsol": 62, "LDA": 64}, "sound_speed_along_c_km_per_s": {"r²SCAN+rVV10": 9.54, "r²SCAN": 9.51, "PBEsol": 9.25, "LDA": 9.37}, "gap_eV": {"r²SCAN+rVV10": 1.58, "r²SCAN": 1.58, "PBEsol": 1.34, "LDA": 1.32, "HSE06": 2.44}, "lattice_constants_A": {"r²SCAN+rVV10": [3.152, 5.236], "r²SCAN": [3.157, 5.245], "PBEsol": [3.157, 5.236], "LDA": [3.132, 5.19]}, "what_explains_them_in_r²SCAN+rVV10": {"c_over_a": 1.661, "mean_u": 0.3761, "least_and_most_buckling_of_a_column_A": [0.28, 0.8], "volume_per_cation_site_A3": 22.53, "density_g_per_cm3": 3.439, "by_element": {"Al": {"coordination": 3.9, "bond_A": 1.881, "bader_charge_e": 2.49, "born_charge_11_33_e": [2.65, 2.76], "shift_against_N_pm_per_MV_per_cm": 0.26, "shift_against_N_pm_per_percent_of_strain": 0.51}, "Ca": {"coordination": 4.0, "bond_A": 2.243, "bader_charge_e": 1.42, "born_charge_11_33_e": [2.26, 2.28], "shift_against_N_pm_per_MV_per_cm": 0.34, "shift_against_N_pm_per_percent_of_strain": 2.12}, "Ti": {"coordination": 3.9, "bond_A": 1.906, "bader_charge_e": 2.01, "born_charge_11_33_e": [3.42, 3.54], "shift_against_N_pm_per_MV_per_cm": 0.28, "shift_against_N_pm_per_percent_of_strain": 1.15}, "N": {"coordination": 3.5, "bond_A": 1.896, "bader_charge_e": -2.23, "born_charge_11_33_e": [-2.71, -2.81]}}, "mean_stress_in_the_plane_GPa": -10.3, "effective_polar_frequency_11_33_per_cm": [605, 531], "ions'_part_of_the_permittivity_33": {"linear": 6.56, "between fields of ±1 MV/cm": 6.56}, "with_the_ions_clamped": {"e33_C_per_m2": -0.74, "C33_GPa": 421}, "ions'_part_of_e33_C_per_m2": {"linear": 1.68, "between strains of ±0.5%": 1.68}}}}, "changes": {"from": "AlN with Ca on 16.7% of the cation sites and Ti on 16.7% of the cation sites, as a (0001) film at 0% biaxial strain", "the wurtzite phase's static permittivity along c": {"r²SCAN+rVV10": -0.76, "r²SCAN": -0.89, "PBEsol": -0.82, "LDA": -0.72, "methods_agree_on_the_sign": "yes"}, "the wurtzite phase's e33, in C/m²": {"r²SCAN+rVV10": -0.54, "r²SCAN": -0.51, "PBEsol": -0.6, "LDA": -0.63, "methods_agree_on_the_sign": "yes"}, "the wurtzite phase's d33 with its plane clamped, in pm/V": {"r²SCAN+rVV10": -3.01, "r²SCAN": -2.81, "PBEsol": -3.71, "LDA": -3.82, "methods_agree_on_the_sign": "yes"}, "the wurtzite phase's thickness coupling kt², in %": {"r²SCAN+rVV10": -4.8, "r²SCAN": -4.1, "PBEsol": -5.8, "LDA": -6.5, "methods_agree_on_the_sign": "yes"}, "the wurtzite phase's C33, in GPa": {"r²SCAN+rVV10": 62, "r²SCAN": 61, "PBEsol": 62, "LDA": 67, "methods_agree_on_the_sign": "yes"}}, "r²SCAN+rVV10_structure_of_the_wurtzite_phase": {"cell_A": [[9.457, 0.0, 0.0], [0.0, 10.92, 0.0], [0.0, 0.0, 10.471]], "fractional_positions": {"Al": "0.9970 0.0052 0.9958; 0.1683 0.2455 0.0022; 0.0014 0.1568 0.2457; 0.9952 0.0054 0.5007; 0.1619 0.2569 0.5049; 0.9984 0.1702 0.7464; 0.1623 0.4182 0.7402; 0.9872 0.6687 0.2619; 0.1589 0.9205 0.2547; 0.9933 0.5009 0.5128; 0.9919 0.6669 0.7404; 0.1527 0.9142 0.7463; 0.3306 0.1619 0.2537; 0.5048 0.4119 0.2557; 0.5054 0.2543 0.4907; 0.3291 0.4973 0.0187; 0.5052 0.7339 0.9991; 0.5093 0.9205 0.2624; 0.5128 0.7512 0.4962; 0.5158 0.9032 0.7417; 0.8376 0.2495 0.9883; 0.6700 0.1619 0.2575; 0.6716 0.0014 0.5002; 0.8362 0.2467 0.4992; 0.6708 0.1703 0.7342; 0.8368 0.4148 0.7415; 0.6651 0.4934 0.0011; 0.8314 0.9213 0.2626; 0.6753 0.4985 0.4994; 0.8302 0.7560 0.5078; 0.6724 0.6633 0.7397; 0.8379 0.9263 0.7418", "Ca": "0.1630 0.4037 0.2576; 0.3397 0.9844 0.9946; 0.3356 0.0029 0.4980; 0.3368 0.1593 0.7455; 0.5103 0.4180 0.7596; 0.3360 0.6961 0.7666; 0.6621 0.0091 0.9921; 0.8161 0.7595 0.9858", "Ti": "0.9983 0.4968 0.9913; 0.1504 0.7465 0.0129; 0.1566 0.7502 0.4938; 0.5052 0.2546 0.0128; 0.3363 0.6719 0.2385; 0.3335 0.5018 0.5044; 0.8333 0.4116 0.2470; 0.6701 0.6662 0.2561", "N": "0.9939 0.9945 0.1848; 0.1641 0.2192 0.1763; 0.0010 0.1688 0.4312; 0.1597 0.4274 0.4658; 0.0037 0.0096 0.6800; 0.1447 0.2611 0.6818; 0.0054 0.1712 0.9334; 0.1704 0.4151 0.9451; 0.9769 0.5142 0.1772; 0.1506 0.7500 0.2030; 0.9865 0.6601 0.4420; 0.1358 0.9069 0.4307; 0.9977 0.5024 0.6938; 0.1342 0.7586 0.6685; 0.0131 0.6523 0.9218; 0.1390 0.8958 0.9328; 0.3349 0.9911 0.2242; 0.5052 0.2461 0.2036; 0.3276 0.2021 0.4285; 0.5118 0.4227 0.4360; 0.3331 0.9571 0.7150; 0.5214 0.2426 0.6601; 0.3427 0.1869 0.9575; 0.4924 0.4201 0.9803; 0.3525 0.5074 0.2005; 0.5109 0.7546 0.1873; 0.3393 0.6740 0.4300; 0.5289 0.9051 0.4347; 0.3162 0.5045 0.6777; 0.5303 0.7487 0.6659; 0.3233 0.6655 0.9940; 0.5170 0.8736 0.9156; 0.6705 0.0013 0.2089; 0.8353 0.2466 0.1794; 0.6743 0.1678 0.4353; 0.8399 0.4131 0.4327; 0.6710 0.0033 0.6835; 0.8381 0.2519 0.6818; 0.6667 0.2017 0.9164; 0.8312 0.4160 0.9323; 0.6691 0.4961 0.1887; 0.8289 0.7546 0.2115; 0.6751 0.6623 0.4364; 0.8365 0.9187 0.4458; 0.6985 0.5091 0.6708; 0.8340 0.7561 0.6923; 0.6387 0.6362 0.9187; 0.8524 0.9405 0.9125"}}, "run_times": ["one phase's search with PET-MAD, and its r²SCAN+rVV10 relaxations in our DFT code, 2 runs (96 atoms): 181 to 259 s each on 8 vCPUs (AMD EPYC).", "one phase's r²SCAN+rVV10 relaxations in our DFT code as a clamped film, with starts and steps from PET-MAD (96 atoms): 124 s on 8 vCPUs (AMD EPYC).", "r²SCAN+rVV10 relaxations and responses to fields and strains, for 1 phase, in our DFT code (96 atoms): 1,272 s on 16 vCPUs (Intel Xeon).", "the phases relaxed again in r²SCAN, in our DFT code, with steps from PET-MAD (96 atoms): 151 s on 8 vCPUs (Intel Xeon).", "r²SCAN relaxations and responses to fields and strains, for 1 phase, in our DFT code (96 atoms): 719 s on 16 vCPUs (Intel Xeon).", "the phases relaxed again in PBEsol, in our DFT code, with steps from PET-MAD (96 atoms): 60 s on 8 vCPUs (AMD EPYC).", "PBEsol relaxations and responses to fields and strains, for 1 phase, in our DFT code (96 atoms): 281 s on 16 vCPUs (AMD EPYC).", "the phases relaxed again in LDA, in our DFT code, with steps from PET-MAD (96 atoms): 69 s on 8 vCPUs (AMD EPYC).", "LDA relaxations and responses to fields and strains, for 1 phase, in our DFT code (96 atoms): 911 s on 16 vCPUs (Intel Xeon).", "HSE06 single points in our DFT code, with a search for lower electronic states (96 atoms): 253 s on 16 vCPUs (AMD EPYC 9755)."]}